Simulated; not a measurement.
{"formula": "CsAsP2Se7", "space_group": "C2", "property": "Bader charges", "method": {"name": "r²SCAN+rVV10, with Bader's analysis of the density", "program": "our DFT code", "known_error": "In our tests on over 100 crystals, our DFT code's and VASP's mean charges of an element differed by 0.01 e in the median, and by about 0.3 e at most, in perchlorates, where our DFT code's match a calculation with all the electrons."}, "notes": ["Sites are numbered by element in the order of the structure's list, and are given only where an element's atoms differ by 0.05 e or more.", "A Bader charge is not an oxidation state: in a salt it's usually smaller, and in an alloy it also counts how the atoms share the space.", "Our own script averages the atoms' charges, and gives any maximum of the density on a bond between two like atoms of a non-metal or metalloid to those atoms.", "The remaining notes are on the crystal's structure and ground state.", "The gap in r²SCAN+rVV10 is typically 20 to 30% too narrow, by our tests."], "structure": {"cell": {"a": 9.218, "b": 10.215, "c": 6.884, "beta": 98.53}, "sites": [["Cs", "2a", 0, 0, 0], ["As", "2b", 0, 0.5973, 0.5], ["P", "4c", 0.1963, 0.2436, 0.5844], ["Se", "2b", 0, 0.105, 0.5], ["Se", "4c", 0.1342, 0.4112, 0.7478], ["Se", "4c", 0.1581, 0.6225, 0.2068], ["Se", "4c", 0.1967, 0.7722, 0.6754]], "relaxed_in": "r²SCAN+rVV10", "starting_structure": "a calculated one from the Open Quantum Materials Database"}, "values": {"mean_charges_e": {"Cs": 0.83, "As": 0.7, "P": 0.53, "Se": -0.37}, "charges_of_unlike_sites_e": {"Se1": -0.27, "Se2": -0.39, "Se3": -0.39, "Se4": -0.37}, "mean_basin_volumes_Å3": {"Cs": 38.8, "As": 17.4, "P": 15.0, "Se": 33.4}}, "ground_state": {"method": "r²SCAN+rVV10", "program": "our DFT code", "energy_above_hull_meV_per_atom": 4, "magnetic_order": "none"}, "run_times": {"this_property": ["Our DFT code, r²SCAN+rVV10 single point with Bader charges (11 atoms, 128 k-points): 27 s on 16 vCPUs (Intel Xeon)."]}}